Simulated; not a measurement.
{"formula": "CuSO4", "space_group": "P-1", "property": "magnetic ordering temperature, exchange couplings and magnons", "method": {"name": "r²SCAN+U (U = 3 eV on Cu) fit to collinear orders' energies, with a classical Monte Carlo", "program": "The DFT code and UppASD 6.0.2", "known_error": "Our tests had too few crystals with such spins to give its error."}, "notes": ["The couplings are from the energies of collinear orders, with the relaxed crystal held. 27 runs were made, in cells of up to 24 atoms. The k-meshes have 32 to 75 points.", "The magnons are from linear spin-wave theory without anisotropy.", "Without a U, this fit gave KCuF₃ five times its measured temperature, so with spins on Cu its temperatures may be far too high.", "The Curie–Weiss temperature is much rougher than an ordering temperature, and can have the wrong sign where couplings compete.", "A coupling's neighbours are the number of such pairs that an atom of its first site has, on average.", "With the same couplings, quantum spins S would have mean-field and Curie–Weiss temperatures (S + 1)/S times as large as these classical ones.", "With a U the couplings and magnons may still be too strong. Classical spins order too low, which can hide that in the temperature.", "An element's sites are numbered as they come in the structure.", "The remaining notes are on the crystal's structure and ground state.", "In our tests on ten oxides and oxychlorides of divalent Cu, the gap in r²SCAN with a U missed measured ones by 0.4 eV on average, and was from 1.0 too narrow to 0.4 too wide.", "r²SCAN+U can choose the wrong magnetic order, or give one to a crystal that really has none."], "structure": {"cell": {"a": 4.64, "b": 4.785, "c": 7.426, "alpha": 69.74, "beta": 84.9, "gamma": 74.58}, "sites": [["Cu", "1a", 0, 0, 0], ["Cu", "1h", 0.5, 0.5, 0.5], ["S", "2i", 0.0874, 0.3398, 0.267], ["O", "2i", 0.1591, 0.0478, 0.2224], ["O", "2i", 0.1936, 0.5734, 0.1057], ["O", "2i", 0.2385, 0.5529, 0.7111], ["O", "2i", 0.2462, 0.273, 0.4464]], "relaxed_in": "r²SCAN+U (U = 3 eV on Cu)", "starting_structure": "a calculated one from the Alexandria database"}, "values": {"neel_temperature_K": 15, "mean_field_temperature_K": 31, "curie_weiss_temperature_K": -22, "model_keeps_the_order": true, "magnon_bandwidth_meV": 20, "fastest_magnon_speed_km_per_s": 12, "slowest_magnon_speed_km_per_s": 1.7, "mean_spins_with_what_they_induce_μB": {"Cu1": 1.0, "Cu2": 1.0}, "chief_couplings": [{"pair": "Cu1–Cu2", "distance_Å": 4.16, "neighbours": 2, "spins": "opposed", "J_meV": 0.17}, {"pair": "Cu1–Cu2", "distance_Å": 4.49, "neighbours": 2, "spins": "parallel", "J_meV": 0.22}, {"pair": "Cu1–Cu2", "distance_Å": 5.15, "neighbours": 2, "spins": "parallel", "J_meV": -0.03}, {"pair": "Cu1–Cu2", "distance_Å": 5.96, "neighbours": 2, "spins": "opposed", "J_meV": -3.29}, {"pair": "Cu2–Cu2", "distance_Å": 4.64, "neighbours": 2, "spins": "opposed", "J_meV": -0.58}, {"pair": "Cu2–Cu2", "distance_Å": 4.78, "neighbours": 2, "spins": "parallel", "J_meV": -0.05}, {"pair": "Cu2–Cu2", "distance_Å": 5.71, "neighbours": 2, "spins": "opposed", "J_meV": 0.04}, {"pair": "Cu2–Cu2", "distance_Å": 7.43, "neighbours": 2, "spins": "opposed", "J_meV": -0.02}, {"pair": "Cu1–Cu1", "distance_Å": 4.78, "neighbours": 2, "spins": "parallel", "J_meV": 0.83}, {"pair": "Cu1–Cu1", "distance_Å": 8.32, "neighbours": 2, "spins": "parallel", "J_meV": -0.02}]}, "measured": ["Measured on CuSO4 (Pnma): Curie-Weiss temperature -79 K.", "Measured on CuSO4 (Pnma): Curie-Weiss temperature -77.5 K.", "Measured on CuSO4 (Pnma): Néel temperature 36 K (approximate).", "Measured on CuSO4 (Pnma): Néel temperature 34.5 K.", "Measured on CuSO4 (CuSO4 type, Pnma): Néel temperature 35 K."], "ground_state": {"method": "r²SCAN+U", "program": "dft", "energy_above_hull_meV_per_atom": 25, "magnetic_order": "antiferromagnetic"}, "notes_on_the_results": {"notes": ["They are fitted to E = −Σ J e·e over pairs of unit vectors, so a positive J favours parallel spins. There are 16 couplings, out to 8.3 Å, which take in those of longer bonds. Of the couplings, 6 are too small to tell from none, and taken as none. The fit has no separate term for 7 bonds within that reach, the shortest at 6.70 Å, so their couplings are either missing or taken in by others. The fit misses the energies by 0.01 meV per spin, where those energies span 8.4 meV per spin.", "All of one atom's couplings add up to: Cu1 +8.24, Cu2 +7.61 meV. In such a sum each counts as positive where it favours this order. In the model, parallel spins lie 6.8 meV per spin above this order, with the structure held.", "In the model this order is stable against every small turn, so no spiral, canting or other order lies lower.", "The remaining notes are on the crystal's structure and ground state.", "The crystal lies 25 meV per atom above another structure of this formula, a measured one (COD 9009830) in space group Pnma."]}, "run_times": {"this_property": ["r²SCAN+U single point, 25 runs (24 atoms, spin-polarised): from 10 s (36 k-points) to 36 s (32 k-points) on 16 vCPUs (Intel Xeon), summing to 8.2 min.", "r²SCAN+U single point, 2 runs (12 atoms, 75 k-points, spin-polarised): 29 s each on 4 vCPUs (Intel Xeon).", "UppASD, classical Heisenberg Monte Carlo temperature scan with the model's ground state and spin waves (4 spins and 28 couplings per cell, supercells of some thousands of spins): 22 s on 16 vCPUs (AMD EPYC).", "Together these used 2.3 vCPU-hours."]}}